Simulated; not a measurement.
{"material": "amorphous AlN", "defect": "Ru in place of Al", "method": "These results are calculated by density functional theory, in the hybrid HSE06 unless a key names another functional. The film is modelled by 6 periodic cells, with no surface, which were chosen from 12 for a low energy and a wide gap. First the learned potential PET-MAD-S 1.6 quenched them from the melt at about 100 K/ps, with springs to keep hot anions from pairing. r²SCAN then aged each by keeping whichever of over 100 local disturbances lowered it, and r²SCAN+rVV10 relaxed it to zero stress. Plain r²SCAN then relaxed its atoms once more. Each site is a random Al atom of a cell. The film only relaxes about the defect, and isn't melted or annealed with it, so an impurity that was there during growth may be bonded otherwise. Our plane-wave PAW DFT code relaxed each charge at fixed volume and spin, first in r²SCAN (500 eV) from distorted starts and from the neighbouring charges' structures, and then in HSE06 (450 eV) from the best of those, and at some sites also from the bond that two holes make in the cell with nothing added, at the k-point (¼, ¼, ¼), with Γ too for the band edges. Spin–orbit coupling and zero-point motion are left out. Charged cells have Kumagai and Oba's correction, and vertical levels that of Gake et al., both in our own code, with the film's dielectric constants from perturbation theory in r²SCAN, at Γ in one to three of its cells. A carrier that is trapped away from the defect gets a point charge of its own, even in a neutral cell. Where such a neutral has one pair and no spin, the defect's point charge is shifted by the dipole of the ions' moves. With a distant carrier the correction is rough, and can be off by more than the error stated below.", "known_error": "In our tests, mostly on vacancies, H and main-group guests in oxides and nitrides, a site's thermodynamic level in HSE06 moved by 0.05 eV in VASP at the same structures (root mean square), by 0.2 in a cell four times as large, and by 0.2 with 60% more starts, which moved a mean of six sites by 0.1. Most hardly moved, and a few by 1 eV or more. Those starts moved HSE06's vertical levels by 0.4 eV, and formation energies in both HSE06 and r²SCAN by 0.2, apart from two sites in Si₃N₄. Where we compared them, HSE06's gaps of such cells lay from about 1.5 eV under measured ones (SiO₂ and AlN) to about 1 over (Nb₂O₅), so whether a level near an edge is in a real film's gap isn't settled.", "check_against_measurements": "We found no measured level of an identified defect in an amorphous nitride. In HSE06, eleven vertical levels in amorphous oxides were 0.9 eV from measured absorption, photoemission and detrapping energies (root mean square), which misses our bar of 0.6, though an absorption also has the attraction that these leave out. The error in a change was 1.2 eV, against 2.1 for predicting none. HSE06's thermodynamic levels in two silicate glasses failed against redox potentials in melts: under 80% of pairs were in order, and changes were worse than predicting none. A melt compensates each charge and these cells don't, and the errors follow the defect's charge, by about 1 eV for each unit.", "definitions": "A level is the Fermi level at which two relaxed charges are equal in energy, whatever barrier lies between them. A vertical level keeps the atoms of its first charge, and has no attraction between electron and hole. Each method's edges are its own highest filled and lowest empty levels of the same cell with nothing added. They can be tail states, and they and the film's own traps can lie on the miscoordinated atoms that a fast quench leaves. U is the level at which a charge gains an electron less that at which it loses one. It is given only at sites where every carrier is on or beside the defect, and the spin on the Ru changes in both steps with no bond between anions made or broken, so its mean needn't be the difference of the mean levels. A carrier counts as spread if under about half of it lies in a sphere of 15 atoms' volume. So small a cell can't hold a shallow, hydrogen-like state. A state with no unpaired electron is spin-restricted. Some vertical levels' final states were also tried with two unpaired electrons, of parallel or opposed spins, and the lowest that is on or beside the defect counts. Each method has its own state of each charge, which is the lowest that it found before any correction, except that one with a spread carrier has to be 0.7 eV lower to count, and one with a carrier trapped elsewhere 0.5 eV. Charges that weren't tried can be lower, as the film itself can trap further carriers. A bond is any contact within 0.45 Å of the covalent radii's sum that no third atom bridges at over 80°. But two cations, or two anions, that have two N or O neighbours in common count as bonded only if they share a filled orbital near the gap. Formation energies have the Fermi level at the method's own valence edge, and exchange atoms with hcp Ru and fcc Al. They leave out what the glass itself gained, where undoing the defect shows a gain. If the Ru held all the change, its formal valence would be the charge plus 3. An atom's spin or share is that in its Voronoi cell. Where a state lists contacts between the film's cations, two that have an N or O neighbour in common appear only if they share a filled orbital near the gap. A real bond can be missing from that list.", "charges_tried": ["+3", "+2", "+1", "0", "−1"], "site": "2 of 6", "place_angstrom": [10.4, 0.65, 5.07], "bonds_of_the_Al_that_was_there_in_r2scan": "N at 1.81, N at 1.84, N at 1.86, N at 1.97 Å", "the_host_cells_atoms_by_number_of_bonds_in_r2scan": {"Al": {"4": 53, "5": 1}, "N": {"3": 3, "4": 47, "5": 4}}, "structure_before_relaxing_made_from_the_r2scan_host": {"lattice_angstrom": [[10.742, 0.172, 0.075], [0.171, 10.471, 0.019], [0.075, 0.019, 10.5]], "positions_angstrom": {"Al1": [9.69, 9.72, 7.01], "Al2": [7.96, 9.55, 8.85], "Al3": [1.44, 8.72, 1.85], "Al4": [10.16, 3.33, 4.6], "Al5": [1.28, 1.57, 2.38], "Al6": [2.78, 4.2, 3.59], "Al7": [6.83, 9.28, 5.99], "Al8": [3.72, 4.51, 6.25], "Al9": [6.94, 7.58, 0.32], "Al10": [4.84, 2.05, 5.24], "Al11": [8.0, 5.12, 9.97], "Al12": [9.15, 7.67, 5.15], "Al13": [3.3, 7.26, 6.69], "Al14": [6.4, 3.87, 7.47], "Al15": [8.23, 5.8, 2.76], "Al16": [6.17, 9.57, 2.76], "Al17": [10.28, 2.61, 10.4], "Al18": [5.05, 0.64, 0.09], "Al19": [1.23, 2.84, 7.43], "Al20": [0.98, 8.17, 5.29], "Al21": [10.29, 7.04, 7.98], "Al22": [7.89, 0.33, 0.85], "Al23": [9.66, 4.16, 7.92], "Al24": [7.35, 6.65, 7.87], "Al25": [6.03, 6.6, 5.17], "Al26": [0.75, 3.98, 2.06], "Al27": [9.0, 8.18, 1.91], "Al28": [2.38, 1.64, 5.2], "Al29": [8.74, 3.0, 1.98], "Al30": [2.7, 0.1, 10.37], "Al31": [10.61, 9.78, 9.91], "Al32": [7.98, 2.14, 9.49], "Al33": [5.94, 2.25, 2.35], "Al34": [1.61, 10.34, 7.5], "Al35": [5.25, 5.43, 2.08], "Al36": [3.67, 3.27, 0.72], "Al37": [10.5, 6.81, 0.25], "Al38": [5.08, 8.67, 8.66], "Al39": [6.81, 4.18, 4.36], "Al40": [0.39, 6.34, 3.15], "Al41": [6.09, 0.75, 7.74], "Al42": [3.8, 10.45, 2.84], "Al43": [4.26, 8.19, 0.99], "Al44": [1.86, 4.78, 9.13], "Al45": [0.87, 5.23, 5.67], "Al46": [8.82, 1.64, 6.78], "Al47": [7.56, 1.15, 4.05], "Al48": [3.49, 7.35, 3.75], "Al49": [4.03, 9.53, 5.79], "Al50": [2.53, 5.95, 1.22], "Al51": [3.65, 2.29, 8.17], "Al52": [4.74, 5.85, 9.6], "Al53": [2.29, 7.85, 9.4], "N54": [0.79, 4.61, 3.87], "N55": [3.53, 5.72, 2.81], "N56": [0.39, 3.41, 9.02], "N57": [9.34, 7.14, 3.39], "N58": [7.48, 7.48, 6.11], "N59": [5.32, 9.75, 7.14], "N60": [4.55, 7.74, 5.32], "N61": [1.57, 7.81, 3.53], "N62": [0.93, 6.51, 9.1], "N63": [2.83, 3.93, 7.79], "N64": [2.39, 3.09, 2.1], "N65": [3.68, 1.76, 9.99], "N66": [10.7, 3.88, 6.39], "N67": [8.13, 2.98, 7.82], "N68": [7.93, 10.48, 7.16], "N69": [1.64, 9.71, 9.27], "N70": [3.88, 7.24, 8.48], "N71": [10.51, 8.65, 0.97], "N72": [5.34, 3.69, 1.46], "N73": [2.52, 7.71, 0.72], "N74": [2.37, 1.4, 7.1], "N75": [3.26, 4.91, 10.36], "N76": [5.11, 0.66, 1.93], "N77": [10.51, 0.79, 7.04], "N78": [9.68, 8.77, 8.57], "N79": [5.3, 2.29, 7.2], "N80": [2.29, 8.91, 6.43], "N81": [6.5, 5.85, 3.45], "N82": [7.02, 9.94, 4.32], "N83": [5.84, 4.86, 5.97], "N84": [10.11, 9.33, 5.25], "N85": [6.37, 5.2, 8.84], "N86": [0.86, 1.57, 4.19], "N87": [4.47, 8.69, 2.73], "N88": [8.46, 3.47, 0.13], "N89": [6.22, 2.47, 4.19], "N90": [2.58, 5.88, 5.79], "N91": [8.96, 5.8, 8.41], "N92": [6.87, 8.1, 9.02], "N93": [9.37, 0.86, 10.11], "N94": [3.4, 3.2, 4.99], "N95": [10.62, 6.93, 6.13], "N96": [10.56, 2.64, 1.69], "N97": [3.75, 0.51, 4.64], "N98": [8.46, 6.46, 0.81], "N99": [8.97, 1.82, 4.99], "N100": [5.36, 6.72, 0.66], "N101": [0.66, 5.66, 1.41], "N102": [6.74, 0.72, 9.64], "N103": [7.73, 1.5, 2.19], "N104": [7.48, 9.09, 1.38], "N105": [2.2, 10.48, 1.74], "N106": [8.65, 4.13, 3.47], "N107": [4.48, 9.54, 10.19], "Ru108": [10.4, 0.65, 5.07]}}, "gap_in_hse06_ev": 3.49, "gap_in_r2scan_ev": 2.74, "levels": [{"charges": "+3/+2", "above_valence_edge_in_hse06_ev": 0.11, "below_conduction_edge_in_hse06_ev": 3.38, "above_valence_edge_in_r2scan_ev": -0.68}, {"charges": "+2/+1", "above_valence_edge_in_hse06_ev": 0.41, "below_conduction_edge_in_hse06_ev": 3.08, "above_valence_edge_in_r2scan_ev": -0.01}, {"charges": "+1/0", "above_valence_edge_in_hse06_ev": 1.52, "below_conduction_edge_in_hse06_ev": 1.97, "above_valence_edge_in_r2scan_ev": 1.08}, {"charges": "0/−1", "above_valence_edge_in_hse06_ev": 1.92, "below_conduction_edge_in_hse06_ev": 1.57, "above_valence_edge_in_r2scan_ev": 1.13}], "vertical_levels": [{"from_charge": "+3", "to_charge": "+2", "above_valence_edge_in_hse06_ev": 1.15, "below_conduction_edge_in_hse06_ev": 2.34}, {"from_charge": "+2", "to_charge": "+1", "above_valence_edge_in_hse06_ev": 1.2, "below_conduction_edge_in_hse06_ev": 2.28}, {"from_charge": "+1", "to_charge": "+2", "above_valence_edge_in_hse06_ev": -0.53, "below_conduction_edge_in_hse06_ev": 4.02, "notes_on_hse06": ["Here it lies within the valence band."]}, {"from_charge": "+1", "to_charge": "0", "above_valence_edge_in_hse06_ev": 2.14, "below_conduction_edge_in_hse06_ev": 1.35}, {"from_charge": "0", "to_charge": "+1", "above_valence_edge_in_hse06_ev": 0.9, "below_conduction_edge_in_hse06_ev": 2.58}, {"from_charge": "0", "to_charge": "−1", "above_valence_edge_in_hse06_ev": 3.33, "below_conduction_edge_in_hse06_ev": 0.16}, {"from_charge": "−1", "to_charge": "0", "above_valence_edge_in_hse06_ev": 0.65, "below_conduction_edge_in_hse06_ev": 2.84}], "u_by_charge_in_hse06_ev": {"+1": 1.11, "0": 0.39}, "states_in_hse06": [{"charge": "+3", "unpaired_electrons": 0, "carriers": "on or beside the defect", "lowest_of_the_charges_tried_at_fermi_levels": "below 0.11 eV", "formation_energy_in_r2scan_ev": 5.15, "correction_included_in_hse06_ev": 2.12, "bonds_of_the_added_Ru": "N at 1.92, N at 1.94, N at 2.00, N at 2.04 Å", "new_bonds_between_anions": ["N82–N84 at 1.55 Å"], "other_minima": [{"uncorrected_energy_over_this_in_hse06_ev": -0.19, "unpaired_electrons": 2, "carriers": "some trapped elsewhere in the film"}, {"uncorrected_energy_over_this_in_hse06_ev": 0.13, "unpaired_electrons": 2, "carriers": "some trapped elsewhere in the film"}, {"uncorrected_energy_over_this_in_hse06_ev": 0.48, "unpaired_electrons": 0}], "unpaired_electrons_tried_in_either_method": [0, 2], "starts": {"HSE06": 4, "r²SCAN": 19}, "largest_force_ev_per_angstrom": 0.018, "relaxed_positions_of_atoms_that_moved_over_0.15_angstrom": {"Al1": [9.68, 9.36, 7.15], "Al6": [2.88, 4.13, 3.43], "Al12": [9.0, 7.63, 5.11], "Al13": [3.43, 7.31, 6.81], "Al20": [1.34, 7.72, 5.51], "Al21": [10.23, 7.07, 8.16], "Al27": [9.14, 8.6, 2.44], "Al28": [2.24, 1.59, 5.22], "Al31": [10.6, 9.78, 10.07], "Al37": [10.38, 6.88, 0.43], "Al45": [1.31, 4.66, 5.58], "Al46": [8.84, 1.46, 6.78], "Al47": [7.56, 1.3, 4.02], "N71": [10.51, 8.73, 1.19], "N77": [10.47, 0.39, 6.69], "N78": [9.61, 8.75, 8.86], "N82": [7.36, 9.92, 4.32], "N84": [8.87, 9.56, 4.21], "N86": [0.67, 1.52, 4.13], "N90": [2.38, 6.06, 5.96], "N94": [3.17, 3.3, 5.06], "N95": [10.36, 7.78, 6.35], "Ru108": [10.24, 0.28, 4.79]}}, {"charge": "+2", "unpaired_electrons": 1, "carriers": "on or beside the defect", "lowest_of_the_charges_tried_at_fermi_levels": "above 0.11 eV and below 0.41 eV", "formation_energy_in_r2scan_ev": 4.47, "correction_included_in_hse06_ev": 1.13, "bonds_of_the_added_Ru": "N at 1.77, N at 1.88, N at 1.92, N at 1.97 Å", "atoms_with_most_spin": [{"atom": "Ru108", "spin": 0.66}, {"atom": "N84", "spin": 0.13, "from_the_added_atom_angstrom": 1.9, "bonds": "Al at 1.87, Ru at 1.88, Al at 1.97, Al at 1.97 Å"}], "other_minima": [{"uncorrected_energy_over_this_in_hse06_ev": 0.19, "unpaired_electrons": 3, "carriers": "some trapped elsewhere in the film"}], "unpaired_electrons_tried_in_either_method": [1, 3], "starts": {"HSE06": 2, "r²SCAN": 22}, "largest_force_ev_per_angstrom": 0.032, "relaxed_positions_of_atoms_that_moved_over_0.15_angstrom": {"Al4": [10.0, 3.58, 4.64], "Al5": [1.33, 1.56, 2.23], "N86": [1.02, 1.37, 4.11]}}, {"charge": "+1", "unpaired_electrons": 2, "carriers": "on or beside the defect", "lowest_of_the_charges_tried_at_fermi_levels": "above 0.41 eV and below 1.52 eV", "formation_energy_in_r2scan_ev": 4.46, "correction_included_in_hse06_ev": 0.36, "bonds_of_the_added_Ru": "N at 1.92, N at 1.92, N at 1.97, N at 2.01 Å", "atoms_with_most_spin": [{"atom": "Ru108", "spin": 1.38}, {"atom": "N86", "spin": 0.19, "from_the_added_atom_angstrom": 1.9, "bonds": "Al at 1.87, Al at 1.89, Ru at 1.92, Al at 2.07 Å"}, {"atom": "N84", "spin": 0.18, "from_the_added_atom_angstrom": 1.9, "bonds": "Al at 1.83, Al at 1.90, Ru at 1.92, Al at 1.97 Å"}], "other_minima": [{"uncorrected_energy_over_this_in_hse06_ev": 0.07, "unpaired_electrons": 0}, {"uncorrected_energy_over_this_in_hse06_ev": 0.9, "unpaired_electrons": 4}], "unpaired_electrons_tried_in_either_method": [0, 2, 4], "starts": {"HSE06": 3, "r²SCAN": 20}, "largest_force_ev_per_angstrom": 0.024, "relaxed_positions_of_atoms_that_moved_over_0.15_angstrom": {"N86": [0.87, 1.74, 4.15], "Ru108": [10.55, 0.51, 4.99]}}, {"charge": "0", "unpaired_electrons": 1, "carriers": "on or beside the defect", "lowest_of_the_charges_tried_at_fermi_levels": "above 1.52 eV and below 1.92 eV", "formation_energy_in_r2scan_ev": 5.54, "bonds_of_the_added_Ru": "N at 1.96, N at 1.98, N at 1.98, N at 2.08 Å", "atoms_with_most_spin": [{"atom": "Ru108", "spin": 0.75}], "other_minima": [{"uncorrected_energy_over_this_in_hse06_ev": 0.08, "unpaired_electrons": 3}, {"uncorrected_energy_over_this_in_hse06_ev": 0.39, "unpaired_electrons": 1}], "unpaired_electrons_tried_in_either_method": [1, 3, 5], "starts": {"HSE06": 3, "r²SCAN": 13}, "largest_force_ev_per_angstrom": 0.025, "relaxed_positions_of_atoms_that_moved_over_0.15_angstrom": {"N84": [10.05, 9.16, 5.38], "N86": [0.89, 1.8, 4.13], "Ru108": [10.49, 0.53, 4.95]}}, {"charge": "−1", "unpaired_electrons": 2, "carriers": "on or beside the defect", "lowest_of_the_charges_tried_at_fermi_levels": "above 1.92 eV", "formation_energy_in_r2scan_ev": 6.67, "correction_included_in_hse06_ev": -0.09, "bonds_of_the_added_Ru": "N at 1.94, N at 2.00, N at 2.00, Al at 3.04 Å", "atoms_with_most_spin": [{"atom": "Ru108", "spin": 1.67}, {"atom": "N84", "spin": 0.13, "from_the_added_atom_angstrom": 1.9, "bonds": "Al at 1.81, Al at 1.89, Ru at 1.94, Al at 1.94 Å"}, {"atom": "N86", "spin": 0.12, "from_the_added_atom_angstrom": 2.0, "bonds": "Al at 1.86, Al at 1.86, Ru at 2.00, Al at 2.02 Å"}], "other_minima": [{"uncorrected_energy_over_this_in_hse06_ev": 0.64, "unpaired_electrons": 4}], "unpaired_electrons_tried_in_either_method": [0, 2, 4], "starts": {"HSE06": 2, "r²SCAN": 15}, "largest_force_ev_per_angstrom": 0.006, "relaxed_positions_of_atoms_that_moved_over_0.15_angstrom": {"Al12": [9.14, 7.51, 5.28], "Al19": [0.78, 2.35, 7.42], "Al20": [1.02, 8.06, 5.4], "Al27": [9.21, 8.78, 2.46], "Al37": [10.36, 6.85, 0.4], "N63": [3.13, 4.09, 7.87], "N77": [10.53, 0.9, 7.31], "N84": [10.05, 9.16, 5.41], "N99": [9.04, 1.7, 4.87], "Ru108": [10.34, 0.26, 4.36]}}]}